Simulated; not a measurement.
{"formula": "Cs2Y2PaS6", "space_group": "C2/m", "property": "magnetic ground state among collinear orders", "method": {"name": "r²SCAN+rVV10", "program": "dft", "known_error": "On compounds of Ce, Yb and the actinides in our tests, it told rightly whether a magnet has a net moment or is an antiferromagnet in 29 of 41, and gave moments to 30 of 43 that have no magnetic order. Its competing phases and elements may have used any of our builds. Put on one zero, their energies agreed within 0.13 meV per atom in nine of ten, but about one magnetic run in fifty ended in another state."}, "notes": ["The moments are spins alone, and a site's is that within a sphere whose radius is about 0.4 of its atom's shortest bond.", "The values with spin–orbit coupling rest on a further run, with no atom moved and the spins started along c. All the others leave it out.", "Few compounds of Pa have been made, so a missing competing phase is likelier than usual.", "A partly filled 5f shell has several states in r²SCAN, and a calculation can end in one that is up to 0.1 eV per atom above the lowest, with another gap and another ranking of the magnetic orders.", "The moments on protactinium are the spins alone, without the orbital moment, which opposes the spin and is usually as large or larger. The real moments on protactinium, and their order, may be quite different, or they may vanish.", "r²SCAN puts the filled 5f levels of protactinium too high and the empty ones too low, so the real gap may be much wider than r²SCAN's.", "With spin–orbit coupling a gap in r²SCAN+rVV10 is usually too narrow, so it needn't be nearer the real one than the gap without."], "caution": "Some of these results are doubtful; see the notes after them.", "structure": {"cell": {"a": 6.982, "b": 12.099, "c": 8.505, "beta": 106.1}, "sites": [["Cs", "4g", 0, 0.1681, 0], ["Y", "4h", 0, 0.3337, 0.5], ["Pa", "2c", 0, 0, 0.5], ["S", "4i", 0.2707, 0, 0.3204], ["S", "8j", 0.2259, 0.1662, 0.6793]], "relaxed_in": "r²SCAN+rVV10", "starting_structure": "a calculated one from the Alexandria database"}, "values": {"magnetic_order": "ferromagnetic", "kind_of_order_is_decided_in_this_method": false, "net_moment_μB_per_formula_unit": 1.0, "magnetisation_T": 0.034, "site_moments_μB": {"Pa": 0.91}, "with_spin_orbit": {"sizes_of_spin_moments_μB": {"Pa": 0.82}, "net_spin_moment_μB_per_formula_unit": 0.93}, "without_it_on_the_same_k_points": {"sizes_of_spin_moments_μB": {"Pa": 0.91}, "net_spin_moment_μB_per_formula_unit": 1.0}, "list_of_orders": [{"order": "parallel spins", "energy_meV_per_magnetic_atom": 0}, {"order": "spins opposed in none of the Pa–Pa pairs at 6.98 Å and all at 8.50 Å", "energy_meV_per_magnetic_atom": 0.0}, {"order": "spins opposed in 2/3 of the Pa–Pa pairs at 6.98 Å and none at 8.50 Å", "energy_meV_per_magnetic_atom": 2.6}, {"order": "spins opposed in 2/3 of the Pa–Pa pairs at 6.98 Å and all at 8.50 Å", "energy_meV_per_magnetic_atom": 2.7}]}, "ground_state": {"method": "r²SCAN+rVV10", "program": "dft", "energy_above_hull_meV_per_atom": 0}, "notes_on_the_results": {"notes": ["By their coarse meshes of k-points, the list's energies can be several meV off.", "The magnetic order is undecided, since the lowest states are too close to rank with confidence. One of them has opposed spins and no net moment, and the values are for another.", "This is the lowest state found from seven collinear starts. The list's distances and energies, per Pa, are from rougher runs with fewer k-points, on the structure relaxed from parallel spins. With the full k-points, and relaxed only where that promised a gain, the best other state lies within 0.1 meV per Pa of it. In the rougher runs, an opposed order at +2.7 meV per Pa has a gap in r²SCAN+rVV10 that is 0.06 eV wider than parallel spins'. The list leaves out the state without moments, which lies at +419."]}}